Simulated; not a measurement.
{"series": "Core levels after adsorption of compounds of Zr on hydroxylated monoclinic ZrO₂(-111), with 4.5 bridging OH per nm²", "what_changes": "the ligands", "about": "These values are gathered from the members' own records, and the series may have further members that aren't given here. A pair of members is compared in the methods that have both. The methods disagree on it if two put it in opposite orders, each by more than any stated margin, and it's otherwise too close to tell if one is within that margin. Signs are counted likewise. A percentage is null where the mean size is within the margin. Agreement between methods doesn't show that they're right.", "quantities": [{"quantity": "Zr 3d5/2 binding energy from the clean face's vacuum level, in eV", "methods_and_checks": ["Plane-wave PAW DFT in VASP 6.6.1, as the difference of total energies with and without a core hole, corrected on a surface for the hole's periodic images. Each functional takes the same structure, which r²SCAN+rVV10 in our DFT code relaxed, mostly from a learned potential's proposal. Each element's binding energies are tied to one measured line, so the functionals' agreement on their size shows little, and it's their changes between members that test them. The runs have a frozen core, and on our test molecules r²SCAN's 2p shifts of Al, Si, P and S were on average 6 to 7% larger than all-electron PySCF's, by up to 0.6 eV, and some metals' were off by as large a share or more. A small shift whose initial- and final-state parts nearly cancel can be off by a larger one. A member with unlike atoms of an element gives the sort that its note names. Unless the quantity names an element, that atom can be of another element from one member to the next, as the one that binds comes first. Outside metals each face has its own zero, its vacuum level, so a change of binding energy between faces includes that of their potentials, and spectra wouldn't show it as it stands. Members can differ in their site and coverage, and their own records have the known errors."], "members": [{"member": "Zr(NMe2)4", "note": "3d5/2 of Zr in Zr(NMe2)4, bonded to 4 N, and to 2 O of the surface; its sort is unchecked against measurements", "r²SCAN": 185.57, "HSE06": 185.57, "PBEsol": 185.25}, {"member": "ZrCp(NMe2)3", "note": "3d5/2 of Zr in ZrCp(NMe2)3, bonded to 3 N and 2 C, and to 2 O of the surface; its own record has a doubt; its sort is unchecked against measurements", "r²SCAN": 185.69, "HSE06": 185.72, "PBEsol": 185.38}, {"member": "Zr(NEtMe)4", "note": "3d5/2 of Zr in Zr(NEtMe)4, bonded to 4 N, and to 2 O of the surface; its sort is unchecked against measurements", "r²SCAN": 185.73, "HSE06": 185.75, "PBEsol": 185.39}], "agreement": {"margin": 0.1, "all methods": {"on_each_member's_sign": {"agree": 3, "disagree": 0}, "on_each_pair's_order": {"agree": 2, "disagree": 0, "too_close_to_tell": 1}}, "HSE06 against r²SCAN": {"on_each_member's_sign": {"agree": 3, "disagree": 0}, "on_each_pair's_order": {"agree": 2, "disagree": 0, "too_close_to_tell": 1}, "mean_difference": 0.0167, "mean_absolute_difference_as_percent_of_the_mean_size": 0.0, "mean_absolute_difference_in_changes_between_members_as_percent_of_their_mean_size": 18.8}, "PBEsol against r²SCAN": {"on_each_member's_sign": {"agree": 3, "disagree": 0}, "on_each_pair's_order": {"agree": 2, "disagree": 0, "too_close_to_tell": 1}, "mean_difference": -0.323, "mean_absolute_difference_as_percent_of_the_mean_size": 0.2, "mean_absolute_difference_in_changes_between_members_as_percent_of_their_mean_size": 18.8}}}, {"quantity": "shift of the named atom's line from the free molecule's, in eV", "methods_and_checks": ["Plane-wave PAW DFT in VASP 6.6.1, as the difference of total energies with and without a core hole, corrected on a surface for the hole's periodic images. Each functional takes the same structure, which r²SCAN+rVV10 in our DFT code relaxed, mostly from a learned potential's proposal. Each element's binding energies are tied to one measured line, so the functionals' agreement on their size shows little, and it's their changes between members that test them. The runs have a frozen core, and on our test molecules r²SCAN's 2p shifts of Al, Si, P and S were on average 6 to 7% larger than all-electron PySCF's, by up to 0.6 eV, and some metals' were off by as large a share or more. A small shift whose initial- and final-state parts nearly cancel can be off by a larger one. A member with unlike atoms of an element gives the sort that its note names. Unless the quantity names an element, that atom can be of another element from one member to the next, as the one that binds comes first. Outside metals each face has its own zero, its vacuum level, so a change of binding energy between faces includes that of their potentials, and spectra wouldn't show it as it stands. Members can differ in their site and coverage, and their own records have the known errors."], "members": [{"member": "Zr(NMe2)4", "note": "3d5/2 of Zr in Zr(NMe2)4, bonded to 4 N, and to 2 O of the surface; counted from free Zr(NMe2)4's Zr bonded to 4 N; its sort is unchecked against measurements", "r²SCAN": 0.35, "HSE06": 0.35, "PBEsol": 0.32}, {"member": "ZrCp(NMe2)3", "note": "3d5/2 of Zr in ZrCp(NMe2)3, bonded to 3 N and 2 C, and to 2 O of the surface; counted from free ZrCp(NMe2)3's Zr bonded to 3 N and 5 C; its own record has a doubt; its sort is unchecked against measurements", "r²SCAN": 0.23, "HSE06": 0.33, "PBEsol": 0.19}, {"member": "Zr(NEtMe)4", "note": "3d5/2 of Zr in Zr(NEtMe)4, bonded to 4 N, and to 2 O of the surface; counted from free Zr(NEtMe)4's Zr bonded to 4 N; its sort is unchecked against measurements", "r²SCAN": 0.58, "HSE06": 0.59, "PBEsol": 0.53}], "agreement": {"margin": 0.1, "all methods": {"on_each_member's_sign": {"agree": 3, "disagree": 0}, "on_each_pair's_order": {"agree": 2, "disagree": 0, "too_close_to_tell": 1}}, "HSE06 against r²SCAN": {"on_each_member's_sign": {"agree": 3, "disagree": 0}, "on_each_pair's_order": {"agree": 2, "disagree": 0, "too_close_to_tell": 1}, "mean_difference": 0.0367, "mean_absolute_difference_as_percent_of_the_mean_size": 9.5, "mean_absolute_difference_in_changes_between_members_as_percent_of_their_mean_size": 28.6}, "PBEsol against r²SCAN": {"on_each_member's_sign": {"agree": 3, "disagree": 0}, "on_each_pair's_order": {"agree": 3, "disagree": 0}, "mean_difference": -0.04, "mean_absolute_difference_as_percent_of_the_mean_size": 10.3, "mean_absolute_difference_in_changes_between_members_as_percent_of_their_mean_size": 5.7}}}, {"quantity": "N 1s binding energy from the clean face's vacuum level, in eV", "methods_and_checks": ["Plane-wave PAW DFT in VASP 6.6.1, as the difference of total energies with and without a core hole, corrected on a surface for the hole's periodic images. Each functional takes the same structure, which r²SCAN+rVV10 in our DFT code relaxed, mostly from a learned potential's proposal. Each element's binding energies are tied to one measured line, so the functionals' agreement on their size shows little, and it's their changes between members that test them. The runs have a frozen core, and on our test molecules r²SCAN's 2p shifts of Al, Si, P and S were on average 6 to 7% larger than all-electron PySCF's, by up to 0.6 eV, and some metals' were off by as large a share or more. A small shift whose initial- and final-state parts nearly cancel can be off by a larger one. A member with unlike atoms of an element gives the sort that its note names. Unless the quantity names an element, that atom can be of another element from one member to the next, as the one that binds comes first. Outside metals each face has its own zero, its vacuum level, so a change of binding energy between faces includes that of their potentials, and spectra wouldn't show it as it stands. Members can differ in their site and coverage, and their own records have the known errors."], "members": [{"member": "Zr(NMe2)4", "note": "1s of N in Zr(NMe2)4, bonded to 2 C and Zr, and to Zr of the surface; its sort is unchecked against measurements", "r²SCAN": 402.39, "HSE06": 402.47, "PBEsol": 402.57}, {"member": "ZrCp(NMe2)3", "note": "1s of N in ZrCp(NMe2)3, bonded to 2 C and Zr, and to Zr of the surface; its own record has a doubt; its sort is unchecked against measurements", "r²SCAN": 402.48, "HSE06": 402.56, "PBEsol": 402.66}, {"member": "Zr(NEtMe)4", "note": "1s of N in Zr(NEtMe)4, bonded to 2 C and Zr, and to Zr of the surface; its sort is unchecked against measurements", "r²SCAN": 402.19, "HSE06": 402.26, "PBEsol": 402.39}], "agreement": {"margin": 0.1, "all methods": {"on_each_member's_sign": {"agree": 3, "disagree": 0}, "on_each_pair's_order": {"agree": 2, "disagree": 0, "too_close_to_tell": 1}}, "HSE06 against r²SCAN": {"on_each_member's_sign": {"agree": 3, "disagree": 0}, "on_each_pair's_order": {"agree": 2, "disagree": 0, "too_close_to_tell": 1}, "mean_difference": 0.0767, "mean_absolute_difference_as_percent_of_the_mean_size": 0.0, "mean_absolute_difference_in_changes_between_members_as_percent_of_their_mean_size": 3.4}, "PBEsol against r²SCAN": {"on_each_member's_sign": {"agree": 3, "disagree": 0}, "on_each_pair's_order": {"agree": 2, "disagree": 0, "too_close_to_tell": 1}, "mean_difference": 0.187, "mean_absolute_difference_as_percent_of_the_mean_size": 0.0, "mean_absolute_difference_in_changes_between_members_as_percent_of_their_mean_size": 6.9}}}, {"quantity": "C 1s binding energy from the clean face's vacuum level, in eV", "methods_and_checks": ["Plane-wave PAW DFT in VASP 6.6.1, as the difference of total energies with and without a core hole, corrected on a surface for the hole's periodic images. Each functional takes the same structure, which r²SCAN+rVV10 in our DFT code relaxed, mostly from a learned potential's proposal. Each element's binding energies are tied to one measured line, so the functionals' agreement on their size shows little, and it's their changes between members that test them. The runs have a frozen core, and on our test molecules r²SCAN's 2p shifts of Al, Si, P and S were on average 6 to 7% larger than all-electron PySCF's, by up to 0.6 eV, and some metals' were off by as large a share or more. A small shift whose initial- and final-state parts nearly cancel can be off by a larger one. A member with unlike atoms of an element gives the sort that its note names. Unless the quantity names an element, that atom can be of another element from one member to the next, as the one that binds comes first. Outside metals each face has its own zero, its vacuum level, so a change of binding energy between faces includes that of their potentials, and spectra wouldn't show it as it stands. Members can differ in their site and coverage, and their own records have the known errors."], "members": [{"member": "Zr(NMe2)4", "note": "1s of C in Zr(NMe2)4, bonded to 3 H and N; the mean of 7 at 289.86 and 1 at 290.55 in r²SCAN; its sort is unchecked against measurements", "r²SCAN": 289.95, "HSE06": 289.97, "PBEsol": 289.92}, {"member": "ZrCp(NMe2)3", "note": "1s of C in ZrCp(NMe2)3, bonded to 3 H and N; its own record has a doubt; its sort is unchecked against measurements", "r²SCAN": 289.67, "HSE06": 289.7, "PBEsol": 289.63}, {"member": "Zr(NEtMe)4", "note": "1s of C in Zr(NEtMe)4, bonded to 3 H and N; the mean of 3 at 289.64 and 1 at 290.43 in r²SCAN; its sort is unchecked against measurements", "r²SCAN": 289.84, "HSE06": 289.86, "PBEsol": 289.81}], "agreement": {"margin": 0.1, "all methods": {"on_each_member's_sign": {"agree": 3, "disagree": 0}, "on_each_pair's_order": {"agree": 3, "disagree": 0}}, "HSE06 against r²SCAN": {"on_each_member's_sign": {"agree": 3, "disagree": 0}, "on_each_pair's_order": {"agree": 3, "disagree": 0}, "mean_difference": 0.0233, "mean_absolute_difference_as_percent_of_the_mean_size": 0.0, "mean_absolute_difference_in_changes_between_members_as_percent_of_their_mean_size": 3.6}, "PBEsol against r²SCAN": {"on_each_member's_sign": {"agree": 3, "disagree": 0}, "on_each_pair's_order": {"agree": 3, "disagree": 0}, "mean_difference": -0.0333, "mean_absolute_difference_as_percent_of_the_mean_size": 0.0, "mean_absolute_difference_in_changes_between_members_as_percent_of_their_mean_size": 3.6}}}, {"quantity": "shift from the substrate's own line, of a surface atom that the species has changed, in eV", "methods_and_checks": ["Plane-wave PAW DFT in VASP 6.6.1, as the difference of total energies with and without a core hole, corrected on a surface for the hole's periodic images. Each functional takes the same structure, which r²SCAN+rVV10 in our DFT code relaxed, mostly from a learned potential's proposal. Each element's binding energies are tied to one measured line, so the functionals' agreement on their size shows little, and it's their changes between members that test them. The runs have a frozen core, and on our test molecules r²SCAN's 2p shifts of Al, Si, P and S were on average 6 to 7% larger than all-electron PySCF's, by up to 0.6 eV, and some metals' were off by as large a share or more. A small shift whose initial- and final-state parts nearly cancel can be off by a larger one. A member with unlike atoms of an element gives the sort that its note names. Unless the quantity names an element, that atom can be of another element from one member to the next, as the one that binds comes first. Outside metals each face has its own zero, its vacuum level, so a change of binding energy between faces includes that of their potentials, and spectra wouldn't show it as it stands. Members can differ in their site and coverage, and their own records have the known errors."], "members": [{"member": "Zr(NMe2)4", "note": "3d5/2 of surface Zr bonded to 6 O, and to N of the species; the mean of 1 at -0.09 and 1 at 0.24 in r²SCAN; its sort is unchecked against measurements", "r²SCAN": 0.07, "HSE06": 0.1, "PBEsol": 0.06}, {"member": "ZrCp(NMe2)3", "note": "3d5/2 of surface Zr bonded to 6 O, and to N of the species; its own record has a doubt; its sort is unchecked against measurements", "r²SCAN": -0.05, "HSE06": -0.02, "PBEsol": -0.05}, {"member": "Zr(NEtMe)4", "note": "3d5/2 of surface Zr bonded to 6 O, and to N of the species; its sort is unchecked against measurements", "r²SCAN": -0.09, "HSE06": -0.07, "PBEsol": -0.09}], "agreement": {"margin": 0.1, "all methods": {"on_each_member's_sign": {"agree": 0, "disagree": 0, "too_close_to_tell": 3}, "on_each_pair's_order": {"agree": 2, "disagree": 0, "too_close_to_tell": 1}}, "HSE06 against r²SCAN": {"on_each_member's_sign": {"agree": 0, "disagree": 0, "too_close_to_tell": 3}, "on_each_pair's_order": {"agree": 2, "disagree": 0, "too_close_to_tell": 1}, "mean_difference": 0.0267, "mean_absolute_difference_as_percent_of_the_mean_size": null, "mean_absolute_difference_in_changes_between_members_as_percent_of_their_mean_size": 6.3}, "PBEsol against r²SCAN": {"on_each_member's_sign": {"agree": 0, "disagree": 0, "too_close_to_tell": 3}, "on_each_pair's_order": {"agree": 2, "disagree": 0, "too_close_to_tell": 1}, "mean_difference": -0.00333, "mean_absolute_difference_as_percent_of_the_mean_size": null, "mean_absolute_difference_in_changes_between_members_as_percent_of_their_mean_size": 6.3}}}]}